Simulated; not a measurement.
{"formula": "Cs2VF4", "space_group": "I4/mmm", "property": "refractive index and optical absorption", "method": {"name": "r²SCAN+U by independent particles, moved to HSE06's gap, without excitons, local fields, phonons or spin–orbit coupling", "program": "dft", "known_error": "We have no test on magnets, and in our tests on 54 other crystals with direct gaps over 1.2 eV, it missed the refractive index measured below the gap by 3% on average."}, "notes": ["In a magnet one shift for all transitions is crude, and those within an ion's own shell, which colour many such crystals, are missing.", "The onsets share the error of HSE06's gap. In our tests on 44 magnetic insulators of 3d metals, HSE06 missed the measured gap, mostly an edge of absorption, by 0.7 eV on average, and was usually too wide.", "The remaining notes are on the crystal's structure and ground state.", "In our tests on five chlorides and bromides, the gap in r²SCAN with a U was up to 1.5 eV too narrow. We have tested no fluoride, whose gap may be several eV too narrow.", "r²SCAN+U can choose the wrong magnetic order, or give one to a crystal that really has none."], "values": {"refractive_index_at_long_wavelengths": 1.58, "electronic_permittivity": 2.49, "refractive_index_at_589_nm": 1.59, "refractive_index_at_589_nm_by_polarisation": {"across c": 1.59, "along c": 1.6}, "birefringence_at_long_wavelengths": 0.007, "birefringence_at_589_nm": 0.008, "abbe_number": 61, "onset_of_direct_absorption_at_1_per_μm_eV": 4.38, "onset_above_band_gap_eV": 0.72, "onset_of_direct_absorption_at_10_per_μm_eV": 5.73, "direct_absorption_at_589_nm_per_μm": 0, "efficiency_of_an_ideal_solar_cell_0.5_μm_thick_by_direct_absorption_percent": 0.0}, "structure": {"cell": {"a": 4.27, "c": 14.757}, "sites": [["Cs", "4e", 0, 0, 0.3514], ["V", "2a", 0, 0, 0], ["F", "4c", 0, 0.5, 0], ["F", "4e", 0, 0, 0.1411]], "relaxed_in": "r²SCAN+U (U = 1 eV on V)", "starting_structure": "a calculated one from the Alexandria database"}, "ground_state": {"method": "r²SCAN+U", "program": "dft", "energy_above_hull_meV_per_atom": 0, "magnetic_order": "antiferromagnetic"}, "notes_on_the_results": {"notes": ["Every transition is moved up by 0.76 eV, which makes the least direct gap 3.68 eV, as in HSE06. The band gap in HSE06 is 3.66 eV, and without phonons nothing is absorbed between the two.", "The transition across r²SCAN+U's least direct gap is forbidden or nearly so: its Kane energy 2|p|²/m is under 0.01 eV. No transition at that point up to 3.0 eV higher has a mean Kane energy of 1 eV.", "Direct absorption that is under 1 per μm, but can still matter in a thick piece, begins at the least direct gap of 3.68 eV.", "Some polarisation reaches 1 per μm at 4.29 eV, and at 4.56 eV all of them do, a spread of 0.26 eV. By axis, it is first reached at 4.55 eV across c and 4.29 eV along c.", "Up to 11 eV, the mean ε₂, smoothed by 0.1 eV, has peaks of 0.21 at 4.7 eV, 0.46 at 5.8 eV and 3.9 at 10.8 eV."]}, "run_times": {"this_property": ["HSE06 single point with band energies (14 atoms, 36 k-points, bands at 5 k-points, spin-polarised): 23 s on 16 vCPUs (AMD EPYC).", "r²SCAN+U single point with independent-particle optics (14 atoms, 144 k-points, 36-point k-mesh for the optics, 122 bands, k·p interpolation between the k-points, spin-polarised): 32 s on 16 vCPUs (AMD EPYC).", "r²SCAN+U single point with independent-particle optics (14 atoms, 144 k-points, 1 k-point for the optics, 36 empty bands, spin-polarised): 20 s on 16 vCPUs (AMD EPYC).", "Together these used 20 vCPU-minutes."]}}